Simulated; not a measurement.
{"formula": "FrCoP", "space_group": "C2/m", "property": "band gap", "method": {"name": "HSE06, without phonons or spin–orbit coupling", "program": "dft", "known_error": "In our tests HSE06 closed several narrow gaps, of up to 0.3 eV, and an optical one of 0.75 eV. A zero can also be false where the real crystal has a lower symmetry."}, "notes": ["The run keeps the crystal's symmetry, so it could miss a gap that needs orbitals or charges to order.", "The remaining notes are on the crystal's structure and ground state.", "Nearly all the compounds of Fr from which the hull is built are copies of like elements' compounds, so a missing competing phase is likelier than usual.", "r²SCAN puts the magnetic metals Cr, Fe and Co too low in energy beside many of their compounds, so one that has been made can seem unstable, most of all where that element is among its competing phases."], "caution": "The crystal's structure or ground state is in some doubt; see the notes after the results.", "structure": {"cell": {"a": 5.133, "b": 6.286, "c": 11.668, "beta": 101.17}, "sites": [["Fr", "4i", 0.0854, 0, 0.7271], ["Co", "4g", 0, 0.2113, 0], ["P", "4i", 0.3329, 0, 0.0646]], "relaxed_in": "r²SCAN+rVV10", "starting_structure": "a guess, made by putting other elements into a known structure and scaling its cell"}, "values": {"band_gap_eV": 0.0, "sizes_of_the_largest_moments_within_atomic_spheres_μB": {"Co": 0.47}}, "ground_state": {"method": "r²SCAN+rVV10", "program": "dft", "energy_above_hull_meV_per_atom": 87, "band_gap_eV": 0.0, "band_gap_with_spin_orbit_eV": 0.0, "magnetic_order": "ferromagnetic", "kind_of_order_is_decided_in_this_method": false}, "notes_on_the_results": {"notes": ["Neither spin has a gap at the Fermi level in HSE06.", "The remaining notes are on the crystal's structure and ground state.", "The crystal's relaxation began in space group P-1 with 6 atoms in the primitive cell, and ended within 0.03 Å of the higher symmetry of space group C2/m.", "Another structure of this formula, one built by analogy in space group P4/nmm, lies 68 meV per atom below the crystal.", "The magnetic order is undecided, since the lowest states are too close to rank with confidence. DFT often gives a metal weak moments that the real one lacks, so this one's may not be real."]}, "run_times": {"this_property": ["HSE06 single point with band energies (6 atoms, 98 k-points, bands at 16 k-points, spin-polarised): 3.5 min on 16 vCPUs (Intel Xeon)."]}}